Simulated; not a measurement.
{"formula": "ScZnSi", "space_group": "Pnma", "property": "electric field gradients and quadrupole couplings", "method": {"name": "r²SCAN", "program": "dft", "known_error": "In our tests on 74 crystals, 83 quadrupole couplings of various elements lay typically 10% from the measured ones, and within 25% four times in five, though small ones can be far off."}, "notes": ["The gradients are for atoms at rest. Vzz is the tensor's principal value of largest size. A coupling is the size of eQVzz/h, for the isotope's tabulated quadrupole moment Q (Stone, IAEA, INDC(NDS)-0833, 2021)."], "caution": "Some of these results are doubtful; see the notes after them.", "values": {"sites": {"Sc": {"Vzz_1e21_V_per_m2": -0.88, "asymmetry": 0.24, "Vzz_axis": "at 58° to its shortest bond (to Si)", "isotope": "45Sc", "quadrupole_coupling_size_MHz": 4.68, "highest_NQR_line_MHz": 0.996}, "Zn": {"Vzz_1e21_V_per_m2": 2.92, "asymmetry": 0.17, "isotope": "67Zn", "quadrupole_coupling_size_MHz": 8.62, "highest_NQR_line_MHz": 2.57}, "Si": {"Vzz_1e21_V_per_m2": 2.98, "asymmetry": 0.24}}}, "structure": {"cell": {"a": 6.545, "b": 3.971, "c": 7.614}, "sites": [["Sc", "4c", 0.0124, 0.25, 0.189], ["Zn", "4c", 0.1689, 0.25, 0.5781], ["Si", "4c", 0.2735, 0.25, 0.8978]], "relaxed_in": "r²SCAN", "starting_structure": "a calculated one from the Alexandria database"}, "ground_state": {"method": "r²SCAN", "program": "dft", "energy_above_hull_meV_per_atom": 12, "magnetic_order": "none"}, "notes_on_the_results": {"notes": ["At Zn and Si, a coarser mesh of k-points may change the gradient by up to a quarter, or by 0.04 × 10²¹ V/m² where it is small."]}, "run_times": {"this_property": ["r²SCAN single point with electric field gradients (12 atoms, 924 k-points): 13 s on 16 vCPUs (AMD EPYC).", "r²SCAN single point with electric field gradients (12 atoms, 450 k-points): 20 s on 4 vCPUs (AMD EPYC).", "Together these used 4.8 vCPU-minutes."]}}